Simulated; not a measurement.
{"formula": "MgZn3Se4", "space_group": "P-43m", "property": "a dopant's or impurity's charge states, levels and formation energy", "of": {"defect": "Pd on Zn's site"}, "series": ["Guests on Zn's site in MgZn3Se4 (P-43m)", "Pd on Zn's site in different crystals"], "results": {"r²SCAN": {"method": {"name": "r²SCAN supercell at one k-point, searched from several starting structures in PBEsol, corrected for its size, and set against HSE06's band edges, with the energies of the states that are stable or nearly so from a larger supercell of 96 atoms", "program": "VASP 6.6.1 for the supercells and the alignment of the band edges, and our DFT code for the host's permittivities, gap in HSE06 and competing phases, with our own scripts for the search, the relaxations and the size correction", "known_error": "As it's run here, against 33 measured levels of 4d and 5d metals on a site (21 in Si or Ge), this method was 0.18 eV off on average, or 14% of the gap (35% at worst), and mostly too high, where guessing mid-gap is 26% off. Any that it didn't find in the gap (5) count as at its edge. That passed our mark. The tests of the method as it's run here weren't blind: the calculation, and our rules for which values count, were refined after results on those cases had been seen, though nothing was fitted to them. Formation energies were checked only for 8 interstitial 3d metals in Si, and were 0.43 eV (16%) from measured ones on average, and mostly too low.", "formation_energies": "They are VASP's, all shifted by under 0.01 eV, which is our DFT code's difference from it on single points at a charge of 0, each with its own elements. That is because VASP's PAW files here are lighter."}, "values": {"host_band_gap_in_HSE06_eV": 2.64, "stable_charges": [1, 0, -1], "transition_levels": [{"charges": "+1/0", "above_valence_band_eV": 0.62, "below_conduction_band_eV": 2.01}, {"charges": "0/-1", "above_valence_band_eV": 1.53, "below_conduction_band_eV": 1.11}], "formation_energy_with_fermi_level_at_valence_band_top_eV": {"+3": 1.87, "+2": 1.29, "+1": 1.01, "0": 1.63, "-1": 3.16, "-2": 5.82}, "formation_energy_with_fermi_level_in_mid_gap_eV": 1.63, "growth_for_these_energies": {"favours_the_defect": "most", "chemical_potentials_from_elements_at_0_K_eV": {"Pd": -0.17, "Zn": -1.09}, "in_equilibrium_with": ["the phases into which the crystal would decompose, in its place", "solid PdSe from the Materials Project", "solid ZnSe from the Materials Project"]}, "unpaired_electrons": {"+1": null, "0": 2, "-1": 1}, "capture_of_a_carrier": {"charge_before": -1, "captures": "hole", "zero_phonon_line_eV": 1.53, "relaxation_energy_eV": 0.23, "mean_phonon_energy_meV": 26, "huang_rhys_factor": 8.9, "classical_barrier_to_nonradiative_capture_eV": 1.87, "emission_peak_if_radiative_eV": 1.3, "emission_width_at_300_K_eV": 0.27}}, "bader_charges": {"method": "Bader's partition of r²SCAN's density in our DFT code, on VASP's structures and spins, in units of e. They are usually much smaller than formal charges.", "by_the_cell's_charge": {"+1": {"guest": 0.37, "atom_that_it_replaces": 0.84, "nearest_neighbours": [{"element": "Se", "count": 4, "mean_charge": -0.82, "in_the_perfect_crystal": -1.04}]}, "0": {"guest": 0.3, "atom_that_it_replaces": 0.84, "nearest_neighbours": [{"element": "Se", "count": 4, "mean_charge": -0.92, "in_the_perfect_crystal": -1.04}]}, "−1": {"guest": 0.14, "atom_that_it_replaces": 0.84, "nearest_neighbours": [{"element": "Se", "count": 4, "mean_charge": -0.99, "in_the_perfect_crystal": -1.04}]}}}, "second_code": {"method": "Our DFT code repeated the stable states in r²SCAN as single points on VASP's structures and spins, with its own PAW files and its own energies of the elements. It then searched each for a lower electronic state, with the spin free and the atoms held. The structures, the band edges, any change in a larger supercell and any hydrogen-like estimate are taken from the first calculation, so those aren't checked.", "levels_above_valence_band": {"(+1/0)": {"VASP_eV": 0.62, "dft_eV": 0.61, "difference_as_percent_of_the_gap": -0.4}, "(0/−1)": {"VASP_eV": 1.53, "dft_eV": 1.52, "difference_as_percent_of_the_gap": -0.2}}, "formation_energy_from_the_elements_in_mid_gap": {"VASP_eV": 2.56, "dft_eV": 2.56, "difference_as_percent": 0.0}, "search_by_charge": {"+1": "It found no state more than 0.05 eV lower.", "0": "It found no state more than 0.05 eV lower.", "−1": "It found no state more than 0.05 eV lower."}}}, "HSE06": {"method": {"name": "HSE06 supercell at one k-point, with the atoms relaxed from where r²SCAN left them after a search in PBEsol, and corrected for its size, with r²SCAN's changes of energy in a larger supercell of 96 atoms", "program": "Our DFT code, after the semilocal runs in VASP 6.6.1, with our own scripts for the search, the relaxations and the size correction", "known_error": "As it's run here, against 33 measured levels of 4d and 5d metals on a site (21 in Si or Ge), this method was 0.12 eV off on average, or 10% of the gap (32% at worst), and mostly too high, where guessing mid-gap is 26% off. Any that it didn't find in the gap (6) count as at its edge. That passed our mark. The tests of the method as it's run here weren't blind: the calculation, and our rules for which values count, were refined after results on those cases had been seen, though nothing was fitted to them."}, "values": {"host_band_gap_eV": 2.64, "stable_charges": [1, 0, -1], "transition_levels": [{"charges": "+1/0", "above_valence_band_eV": 0.42, "below_conduction_band_eV": 2.22}, {"charges": "0/-1", "above_valence_band_eV": 1.4, "below_conduction_band_eV": 1.24}], "capture_of_a_carrier": {"charge_before": -1, "captures": "hole", "zero_phonon_line_eV": 1.4, "relaxation_energy_eV": 0.25, "mean_phonon_energy_meV": 26, "huang_rhys_factor": 9.5, "classical_barrier_to_nonradiative_capture_eV": 1.32, "emission_peak_if_radiative_eV": 1.15, "emission_width_at_300_K_eV": 0.28}}}, "DD-RSH-CAM": {"method": {"name": "DD-RSH-CAM supercell at one k-point, with the atoms relaxed from where r²SCAN left them after a search in PBEsol, and corrected for its size, with r²SCAN's changes of energy in a larger supercell of 96 atoms", "program": "Our DFT code, after the semilocal runs in VASP 6.6.1, with our own scripts for the search, the relaxations and the size correction", "known_error": "As it's run here, against 31 measured levels of 4d and 5d metals on a site (21 in Si or Ge), this method was 0.17 eV off on average, or 13% of the gap (32% at worst), and mostly too high, where guessing mid-gap is 25% off. Any that it didn't find in the gap (6) count as at its edge. That passed our mark. It gave no value for 2 more. The tests of the method as it's run here weren't blind: the calculation, and our rules for which values count, were refined after results on those cases had been seen, though nothing was fitted to them."}, "values": {"host_band_gap_eV": 3.37, "stable_charges": [1, 0, -1], "transition_levels": [{"charges": "+1/0", "above_valence_band_eV": 0.6, "below_conduction_band_eV": 2.77}, {"charges": "0/-1", "above_valence_band_eV": 1.71, "below_conduction_band_eV": 1.67}], "capture_of_a_carrier": {"charge_before": -1, "captures": "hole", "zero_phonon_line_eV": 1.71, "relaxation_energy_eV": 0.28, "mean_phonon_energy_meV": 27, "huang_rhys_factor": 10.5, "classical_barrier_to_nonradiative_capture_eV": 1.83, "emission_peak_if_radiative_eV": 1.43, "emission_width_at_300_K_eV": 0.29}}}}, "agreement": "The functionals r²SCAN, HSE06 and DD-RSH-CAM agree that this defect can turn positive (a donor level) or negative (an acceptor level), and that it is stable at a charge of +1, 0 and −1. A level counts here however deep it is, and needn't dope the crystal. Of the levels that can be compared, (+1/0) differs most: r²SCAN, HSE06 and DD-RSH-CAM put it 23%, 16% and 18% of the way up their gaps, and differ by 7% of the gap. These results aren't independent: the hybrids start from r²SCAN's structures and spins, or from each other's, and try no other charge, and r²SCAN takes HSE06's band edges.", "formation_energy_from_the_elements_in_mid_gap": {"about": "The guest comes from its element at 0 K, and any atom that it replaces returns to its own, so no compound limits their chemical potentials. The Fermi level is in the middle of HSE06's gap, and each method has its own lowest charge there. The elements have r²SCAN's structures and magnetic orders in each method, but for weak moments and moves worth under 0.05 eV, and any change that r²SCAN found in a larger supercell is added in each. Unless it's noted otherwise, the r²SCAN and rev-vdW-DF2 values are VASP's, shifted by our DFT code's difference from it on single points in r²SCAN. The HSE06 value comes from the same code and supercells as its levels, with no dispersion forces. The rev-vdW-DF2 value comes from single points in VASP on r²SCAN's structures and spins, at each charge within 0.5 eV of the lowest in r²SCAN. HSE06's and rev-vdW-DF2's formation energies haven't been checked against measurements. HSE06's value rests on elemental Pd, and a hybrid is poorly suited to a metal with partly filled d bands.", "r²SCAN": {"program": "VASP, shifted towards our DFT code", "charge": 0, "energy_eV": 2.56}, "HSE06": {"program": "our DFT code", "charge": 0, "energy_eV": 2.35, "by_charge_with_fermi_level_at_valence_band_top_eV": {"+1": 1.92, "0": 2.35, "−1": 3.74}}, "rev-vdW-DF2": {"program": "VASP, shifted towards our DFT code", "charge": 0, "energy_eV": 2.52}, "agreement": {"on_the_sign": "they agree", "spread_eV": 0.21, "spread_as_percent_of_the_mean_size": 8}}, "explaining_quantities": {"about": "These are for the first supercell, and the charges that came out stable, except those whose energy is only an estimate. Each functional relaxes from the last one's structure, and stops once it's predicted to gain under 8 meV more (16 in r²SCAN, after its first step), so distances may be a few hundredths of an Å off its own minimum, or still the last one's. One k-point can split bonds that should be equal, by as much as 6% for a soft centre in a narrow gap, and so a splitting of that size doesn't show a real distortion. A guest's move off its site may be false too. Orbitals are Kohn–Sham ones at the supercell's one k-point, which misses the band edges, and count from that functional's own valence-band top with no correction for the cell's charge, so they aren't transition levels. The nearest atoms needn't all be bonded.", "host_band_edges_on_r²SCAN's_structure_with_the_mean_potentials_aligned": {"r²SCAN": {"valence_band_top_eV": 0.0, "conduction_band_bottom_eV": 2.12}, "HSE06": {"valence_band_top_eV": -0.35, "conduction_band_bottom_eV": 2.29}}, "host_static_permittivity_in_r²SCAN_principal_values": [8.8, 8.8, 8.8], "r²SCAN": {"moments_and_shares": "within VASP's atomic spheres", "nearest_atoms_of_the_replaced_atom_Å": {"Se": [2.46, 2.46, 2.47, 2.47]}, "by_charge": {"+1": {"is_settled": false, "nearest_atoms_Å": {"Se": [2.51, 2.5, 2.51, 2.51]}, "guest_off_its_site_Å": 0.01, "largest_move_of_a_host_atom_Å": 0.07, "the_cell's_moment_μB": 3, "moment_on_the_guest_μB": 1.09, "highest_filled_orbital": {"eV": -0.26, "percent_on_the_guest": 27}, "lowest_empty_orbital": {"eV": 0.29, "percent_on_the_guest": 47}}, "0": {"nearest_atoms_Å": {"Se": [2.52, 2.52, 2.54, 2.55]}, "guest_off_its_site_Å": 0.15, "largest_move_of_a_host_atom_Å": 0.18, "the_cell's_moment_μB": 2, "moment_on_the_guest_μB": 0.93, "highest_filled_orbital": {"eV": 0.34, "percent_on_the_guest": 51}, "lowest_empty_orbital": {"eV": 0.89, "percent_on_the_guest": 60}}, "-1": {"nearest_atoms_Å": {"Se": [2.51, 2.52, 2.59, 2.6]}, "guest_off_its_site_Å": 0.15, "largest_move_of_a_host_atom_Å": 0.18, "the_cell's_moment_μB": 1, "moment_on_the_guest_μB": 0.59, "highest_filled_orbital": {"eV": 1.18, "percent_on_the_guest": 68}, "lowest_empty_orbital": {"eV": 1.68, "percent_on_the_guest": 70}}}}, "HSE06": {"moments_and_shares": "Hirshfeld's and Voronoi's, in our DFT code", "nearest_atoms_of_the_replaced_atom_Å": {"Se": [2.46, 2.46, 2.47, 2.47]}, "by_charge": {"+1": {"nearest_atoms_Å": {"Se": [2.47, 2.47, 2.47, 2.48]}, "guest_off_its_site_Å": 0.01, "largest_move_of_a_host_atom_Å": 0.07, "the_cell's_moment_μB": 3, "moment_on_the_guest_μB": 1.17, "highest_filled_orbital": {"eV": -0.36, "percent_on_the_guest": 12}, "lowest_empty_orbital": {"eV": 0.84, "percent_on_the_guest": 38}}, "0": {"nearest_atoms_Å": {"Se": [2.49, 2.49, 2.51, 2.52]}, "guest_off_its_site_Å": 0.15, "largest_move_of_a_host_atom_Å": 0.16, "the_cell's_moment_μB": 2, "moment_on_the_guest_μB": 1.0, "highest_filled_orbital": {"eV": 0.16, "percent_on_the_guest": 28}, "lowest_empty_orbital": {"eV": 1.56, "percent_on_the_guest": 48}}, "-1": {"nearest_atoms_Å": {"Se": [2.5, 2.51, 2.58, 2.59]}, "guest_off_its_site_Å": 0.15, "largest_move_of_a_host_atom_Å": 0.16, "the_cell's_moment_μB": 1, "moment_on_the_guest_μB": 0.66, "highest_filled_orbital": {"eV": 0.91, "percent_on_the_guest": 45}, "lowest_empty_orbital": {"eV": 2.59, "percent_on_the_guest": 60}}}}, "DD-RSH-CAM": {"moments_and_shares": "Hirshfeld's and Voronoi's, in our DFT code", "nearest_atoms_of_the_replaced_atom_Å": {"Se": [2.47, 2.47, 2.47, 2.47]}, "by_charge": {"+1": {"nearest_atoms_Å": {"Se": [2.46, 2.46, 2.46, 2.46]}, "guest_off_its_site_Å": 0.01, "largest_move_of_a_host_atom_Å": 0.06, "the_cell's_moment_μB": 3, "moment_on_the_guest_μB": 1.25, "highest_filled_orbital": {"eV": -0.42, "percent_on_the_guest": 6}, "lowest_empty_orbital": {"eV": 1.5, "percent_on_the_guest": 39}}, "0": {"nearest_atoms_Å": {"Se": [2.5, 2.5, 2.51, 2.51]}, "guest_off_its_site_Å": 0.17, "largest_move_of_a_host_atom_Å": 0.18, "the_cell's_moment_μB": 2, "moment_on_the_guest_μB": 1.15, "highest_filled_orbital": {"eV": 0.03, "percent_on_the_guest": 19}, "lowest_empty_orbital": {"eV": 2.4, "percent_on_the_guest": 53}}, "-1": {"nearest_atoms_Å": {"Se": [2.52, 2.53, 2.59, 2.6]}, "guest_off_its_site_Å": 0.14, "largest_move_of_a_host_atom_Å": 0.17, "the_cell's_moment_μB": 1, "moment_on_the_guest_μB": 0.77, "highest_filled_orbital": {"eV": 0.77, "percent_on_the_guest": 37}, "lowest_empty_orbital": {"eV": 3.81, "percent_on_the_guest": 63}}}}}, "structure": {"host": {"relaxed_in": "r²SCAN", "relaxed_by": "our DFT code", "cell": {"a": 5.738}, "sites": [["Mg", "1a", 0, 0, 0], ["Zn", "3c", 0, 0.5, 0.5], ["Se", "4e", 0.2562, 0.2562, 0.2562]], "starting_structure": "an ordered model of a disordered alloy, made by putting other elements into a structure from the Materials Project or the Crystallography Open Database and relaxing it with the learned potential PET-OMat"}, "defect_in_r²SCAN": {"supercell_vectors_Å": [[-5.738, -5.738, 5.738], [-5.738, 5.738, 5.738], [-5.738, 0.0, -11.475]], "the_16_nearest_atoms_from_the_guest_by_charge_Å": {"+1, not settled": [["Se", 1.53, 1.41, 1.4], ["Se", -1.52, 1.41, -1.41], ["Se", 1.52, -1.41, -1.42], ["Se", -1.51, -1.42, 1.41], ["Mg", 0.04, -2.87, 2.86], ["Mg", -0.04, -2.87, -2.87], ["Mg", 0.0, 2.87, 2.87], ["Mg", 0.01, 2.87, -2.88], ["Zn", -2.9, -2.9, -0.04], ["Zn", -2.9, 0.04, 2.89], ["Zn", 2.91, -2.89, 0.03], ["Zn", -2.91, 2.9, 0.03], ["Zn", -2.91, -0.04, -2.9], ["Zn", 2.92, -0.04, 2.89], ["Zn", 2.91, 0.04, -2.9], ["Zn", 2.92, 2.9, -0.04]], "0": [["Se", 1.64, -1.25, -1.44], ["Se", -1.63, -1.24, 1.47], ["Se", -1.54, 1.53, -1.33], ["Se", 1.52, 1.52, 1.36], ["Mg", -0.01, -2.66, -2.8], ["Mg", 0.01, -2.66, 2.83], ["Zn", -2.95, -2.73, 0.03], ["Zn", 2.96, -2.73, 0.01], ["Zn", -2.9, 0.15, -2.84], ["Zn", 2.9, 0.14, 2.87], ["Mg", -0.03, 2.97, -2.8], ["Mg", 0.02, 2.97, 2.84], ["Zn", 2.96, 0.17, -2.9], ["Zn", -2.97, 0.16, 2.93], ["Zn", 2.9, 3.01, -0.02], ["Zn", -2.92, 3.02, 0.05]], "-1": [["Se", -1.61, -1.22, 1.5], ["Se", 1.61, -1.22, -1.5], ["Se", -1.55, 1.49, -1.44], ["Se", 1.55, 1.49, 1.45], ["Mg", 0.01, -2.64, -2.82], ["Mg", -0.01, -2.64, 2.83], ["Zn", -2.9, -2.68, 0.05], ["Zn", 2.9, -2.68, -0.04], ["Mg", -0.04, 2.96, -2.82], ["Mg", 0.04, 2.96, 2.83], ["Zn", 2.87, 2.95, 0.03], ["Zn", -2.86, 2.95, -0.02], ["Zn", -2.93, 0.18, -2.9], ["Zn", 2.93, 0.19, 2.91], ["Zn", 2.97, 0.15, -2.93], ["Zn", -2.97, 0.15, 2.93]]}}}, "notes": {"on all the methods": ["Charges from +4 to −2 were calculated, in a supercell of 48 atoms whose images lie 9.9 Å apart. There, at one mean-value k-point, away from Γ, VASP relaxed 45 defect structures with PBEsol, and then, with r²SCAN, the best at each charge that the defect held. A relaxation stops, often at its first step in the second functional, once it is predicted to gain under 4 meV more in the first or 8 meV in the second (16 after its first step), and that gain is counted. One that runs out of steps may have up to 50 meV left. The size correction (after Kumagai and Oba) uses a static permittivity of 8.8. Of the structures in PBEsol, 20 began from random distortions, at charges of +2, +1, 0, −1 and −2. Where PBEsol left other forms near the best there, the lowest few were relaxed in r²SCAN too. That stage found no clearly lower state that is counted.", "An electron that might trap itself beside it wasn't sought.", "Only the nearest neighbours are listed, so longer bonds may be left out.", "Every value leaves out spin–orbit coupling, which in r²SCAN narrows the host's gap by 0.12 eV (6%).", "The host was relaxed with its symmetry kept. On a coarser k-mesh that both codes took, VASP's gap with the supercell's PAW files differs from our DFT code's in HSE06 by −0.017 eV (−0.7%), and in DD-RSH-CAM by −0.040 eV (−1.2%).", "DD-RSH-CAM's share of exact exchange comes from the electronic permittivity in r²SCAN, and wasn't made self-consistent. Fitted to the screening in the random-phase approximation on r²SCAN's bands, its inverse range is 1.21 Å⁻¹.", "The search can still miss a lower structure. In 91 settled defects of a random sample, twelve further random starting structures at each charge that they held lowered the least energy at some Fermi level by over 0.1 eV in 11, in r²SCAN's first supercell. The median of those falls was 0.4 eV (17% of the gap), and the largest 1.9 eV. Counting unstable charges too, 27 of 424 states fell by over 0.1 eV. This record's values include no such further random structures.", "To scale any error here, 0.1 eV is 3.8% of this crystal's gap in HSE06. The tests and other runs of ours that the methods' notes cite mostly used earlier builds of the programs."], "on r²SCAN": ["Aligned by the mean electrostatic potential, HSE06's valence-band top lies 0.35 eV below r²SCAN's, and its conduction-band bottom 0.17 eV above r²SCAN's, whose gap is 2.12 eV with the supercell's settings. Unless it is said below, a deep level stays put while those edges move, so its depth changes by that edge's shift.", "With r²SCAN, VASP also relaxed the states that are stable or nearly so in a larger supercell, of 96 atoms whose images lie 14.1 Å apart, and corrected them likewise. That changed their energies by −0.10 eV at +1, 0.00 eV at 0, +0.01 eV at −1 and −0.03 eV at −2. One more state was run in that cell, but at a charge of +2, a carrier that was held in the first cell didn't stay localised there by our test, which can be too strict, so its energy is less sure. The results include those changes, while the structures and the relaxation that follows a capture are the first cell's. Any other charge takes the change of the nearest one that was repeated. Counting from the valence-band top, the first cell alone gave (+1/0) at 0.52 eV; (0/−1) at 1.52 eV. A still larger cell might move (+1/0) by up to as much again, either way.", "At a charge of 0, with two unpaired electrons and 60% of the atoms' spin on one Pd, it has 4 Se at 2.52 to 2.55 Å, where Zn had 4 Se at 2.46 Å. At a charge of −1, with one unpaired electron and 72% of the atoms' spin on one Pd, it has 4 Se at 2.51 to 2.60 Å, where Zn had 4 Se at 2.46 Å. At a charge of +1, with three unpaired electrons and 48% of the atoms' spin on one Pd, it has 4 Se at 2.51 Å, where Zn had 4 Se at 2.46 Å.", "These energies put the crystal 14 meV per atom above its competing phases of other formulas, which is within the functional's error, so it is taken as level with them, which narrows the chemical potentials' range or fixes them.", "At a charge of −1 the defect can capture a hole from the valence-band top, which frees 1.53 eV. The atoms then move, by 2.6 amu^½ Å in mass-weighted distance, and give 0.23 eV to phonons, so the emission peaks at 1.30 eV. Of that relaxation, 0.10 eV is the correction for the cell's size, mostly for the ions' polarisation beyond it. The motion and its forces are only those within the cell. By the forces that set off that motion, the phonons' mean energy is 26 meV, and so the Huang–Rhys factor is 8.9. That makes the band 0.18 eV wide at half its height in the cold, and 0.27 eV at 300 K. The two states' parabolas cross 1.9 eV up, which is the classical barrier to capture without light. Any error in HSE06's gap passes into these energies. Stiff modes rule the phonons' mean energy, so the Huang–Rhys factor is a lower bound. This isn't the light of a transition within Pd's own d or f shells, which wasn't calculated. In our tests of an earlier version of this method in GaN, emission peaks were 0.15 to 0.9 eV too low, or 4 to 26% of its gap.", "Where Pd has a partly filled d or f shell, its levels are less sure, since r²SCAN misplaces such a shell. The spin isn't settled, since in the first supercell, with one unpaired electron the charge of +1 lies only about 0.09 eV higher than with three.", "With the Fermi level at the valence-band top, the formation energy is 3.43 eV at a charge of +4. By these runs that charge is never stable, and in a larger cell the defect may not keep it.", "The size correction reaches 1.7 eV in the first supercell, so the energy at a charge of +3 is less sure. HSE06 often makes so wide a gap too narrow, by a few tenths of an eV or, in the widest, by over 2 eV, so levels may lie further from one edge or both than is given, and one just inside the true gap may be missed. The edges' error also passes into the formation energies of charged states, and of those with a shallow or localised carrier.", "The chemical potentials rest on energies at 0 K in r²SCAN, by our DFT code, of the elements, the host and any competing phases, each relaxed within its symmetry and searched for lower magnetic states in small cells. Those phases were picked from lists of known and predicted crystals by earlier calculations and learned potentials' estimates, so one may have been missed. Unmeasured cells that seem to be only the host with a little of the guest weren't counted.", "The formation energy depends only on the difference between the two chemical potentials, and other pairs may give the same."], "on HSE06": ["Our DFT code then relaxed the perfect cell and nine of the defect's structures in HSE06, on the same lattice. The perfect cell's atoms hardly moved. The valence-band top and the gap of 2.64 eV are HSE06's by our DFT code for the crystal's own cell, whose atoms were relaxed likewise, but on a k-mesh and with its symmetry kept. That hardly changed the gap.", "At each structure's end our DFT code searched for a lower electronic state, with the net spin free. The atoms were held in that search, so it can miss a state that is lower only once they have moved. For the states that count it found none more than 0.03 eV lower.", "With r²SCAN, VASP also relaxed the states that are stable or nearly so in a larger supercell, of 96 atoms whose images lie 14.1 Å apart, and corrected them likewise. That changed their energies by −0.10 eV at +1, 0.00 eV at 0, +0.01 eV at −1 and −0.03 eV at −2. One more state was run in that cell, but at a charge of +2, a carrier that was held in the first cell didn't stay localised there by our test, which can be too strict, so its energy is less sure. HSE06 wasn't run in that cell, and its energies at those charges are given the same changes. A still larger cell might move a level by up to as much again, either way. Any other charge takes the change of the nearest one that was repeated.", "As the Fermi level rises through the gap, the defect's charge goes from +1 to 0, then −1. (+1/0) lies 0.42 eV above the valence-band top and 2.22 eV below the conduction-band bottom. (0/−1) lies 1.40 eV above the valence-band top and 1.24 eV below the conduction-band bottom.", "Counting from the valence-band top, the study from r²SCAN's energies, in the same gap, has (+1/0) at 0.63 eV; (0/−1) at 1.53 eV.", "At a charge of 0, with two unpaired electrons and 50% of the atoms' spin on one Pd, it has 4 Se at 2.50 Å, where Zn had 4 Se at 2.46 Å. At a charge of +1, with three unpaired electrons and 39% of the atoms' spin on one Pd, it has 4 Se at 2.47 Å, where Zn had 4 Se at 2.46 Å. At a charge of −1, with one unpaired electron and 66% of the atoms' spin on one Pd, it has 4 Se at 2.50 to 2.59 Å, where Zn had 4 Se at 2.46 Å.", "The defect's own relaxation in HSE06 gained 0.05 eV at +4, 0.05 eV at +3, 0.03 eV at +2, 0.01 eV at +1, 0.01 eV at 0, 0.01 eV at −1 and 0.01 eV at −2.", "At a charge of −1 the defect can capture a hole from the valence-band top, which frees 1.40 eV. The atoms then move, by 2.6 amu^½ Å in mass-weighted distance, and give 0.25 eV to phonons, so the emission peaks at 1.15 eV. Of that relaxation, 0.11 eV is the correction for the cell's size, mostly for the ions' polarisation beyond it. The motion and its forces are only those within the cell. By the forces that set off that motion, the phonons' mean energy is 26 meV, and so the Huang–Rhys factor is 9.5. That makes the band 0.19 eV wide at half its height in the cold, and 0.28 eV at 300 K. The two states' parabolas cross 1.3 eV up, which is the classical barrier to capture without light. Any error in HSE06's gap passes into these energies. Stiff modes rule the phonons' mean energy, so the Huang–Rhys factor is a lower bound. This isn't the light of a transition within Pd's own d or f shells, which wasn't calculated. This hybrid's light, as it's calculated here, wasn't checked against measurement.", "Where Pd has a partly filled d or f shell, its levels are less sure, since its starting structures and spins come from semilocal functionals, and a hybrid too can misplace such a shell.", "HSE06 often makes so wide a gap too narrow, by a few tenths of an eV or, in the widest, by over 2 eV, so levels may lie further from one edge or both than is given, and one just inside the true gap may be missed.", "The search can miss holes that are trapped on separate anions, and the hybrid was given a further start for them only where its notes say so, on one choice of atoms. So a state with several holes may lie lower than any here, by some tenths of an eV or more, which would move or add levels on the valence band's side."], "on DD-RSH-CAM": ["Our DFT code then relaxed the perfect cell and nine of the defect's structures in DD-RSH-CAM, on the same lattice. The perfect cell's atoms moved by up to 0.02 Å, which gained 0.03 eV, and the defect's structures were given the same moves beforehand. The valence-band top and the gap of 3.37 eV are DD-RSH-CAM's by our DFT code for the crystal's own cell, whose atoms were relaxed likewise, but on a k-mesh and with its symmetry kept. That widened the gap by 0.01 eV. DD-RSH-CAM's share of exact exchange falls from 100% at short range to 17% at long range, which is the inverse of the crystal's electronic permittivity, and is half way between at 0.4 Å.", "At each structure's end our DFT code searched for a lower electronic state, with the net spin free. The atoms were held in that search, so it can miss a state that is lower only once they have moved. For the states that count it found none more than 0.03 eV lower.", "With r²SCAN, VASP also relaxed the states that are stable or nearly so in a larger supercell, of 96 atoms whose images lie 14.1 Å apart, and corrected them likewise. That changed their energies by −0.10 eV at +1, 0.00 eV at 0, +0.01 eV at −1 and −0.03 eV at −2. One more state was run in that cell, but at a charge of +2, a carrier that was held in the first cell didn't stay localised there by our test, which can be too strict, so its energy is less sure. DD-RSH-CAM wasn't run in that cell, and its energies at those charges are given the same changes. A still larger cell might move a level by up to as much again, either way. Any other charge takes the change of the nearest one that was repeated.", "As the Fermi level rises through the gap, the defect's charge goes from +1 to 0, then −1. (+1/0) lies 0.60 eV above the valence-band top and 2.77 eV below the conduction-band bottom. (0/−1) lies 1.71 eV above the valence-band top and 1.67 eV below the conduction-band bottom.", "Counting from the valence-band top, the study from r²SCAN's energies, in HSE06's gap of 2.6 eV, has (+1/0) at 0.63 eV; (0/−1) at 1.53 eV. That puts (+1/0) 2.01 eV and (0/−1) 1.11 eV below HSE06's conduction-band bottom.", "At a charge of 0, with two unpaired electrons and 57% of the atoms' spin on one Pd, it has 4 Se at 2.51 Å, where Zn had 4 Se at 2.47 Å. At a charge of +1, with three unpaired electrons and 42% of the atoms' spin on one Pd, it has 4 Se at 2.46 Å, where Zn had 4 Se at 2.47 Å. At a charge of −1, with one unpaired electron and 76% of the atoms' spin on one Pd, it has 4 Se at 2.52 to 2.60 Å, where Zn had 4 Se at 2.47 Å.", "The defect's own relaxation in DD-RSH-CAM gained 0.10 eV at +4, 0.10 eV at +3, 0.05 eV at +2, 0.03 eV at +1, 0.02 eV at 0, 0.01 eV at −1 and 0.01 eV at −2.", "At a charge of −1 the defect can capture a hole from the valence-band top, which frees 1.71 eV. The atoms then move, by 2.7 amu^½ Å in mass-weighted distance, and give 0.28 eV to phonons, so the emission peaks at 1.43 eV. Of that relaxation, 0.11 eV is the correction for the cell's size, mostly for the ions' polarisation beyond it. The motion and its forces are only those within the cell. By the forces that set off that motion, the phonons' mean energy is 27 meV, and so the Huang–Rhys factor is 10. That makes the band 0.20 eV wide at half its height in the cold, and 0.29 eV at 300 K. The two states' parabolas cross 1.8 eV up, which is the classical barrier to capture without light. Any error in DD-RSH-CAM's gap passes into these energies. Stiff modes rule the phonons' mean energy, so the Huang–Rhys factor is a lower bound. This isn't the light of a transition within Pd's own d or f shells, which wasn't calculated. This hybrid's light, as it's calculated here, wasn't checked against measurement.", "Where Pd has a partly filled d or f shell, its levels are less sure, since its starting structures and spins come from semilocal functionals, and a hybrid too can misplace such a shell.", "The search can miss holes that are trapped on separate anions, and the hybrid was given a further start for them only where its notes say so, on one choice of atoms. So a state with several holes may lie lower than any here, by some tenths of an eV or more, which would move or add levels on the valence band's side."]}, "run_times": ["HSE06 single point, with a search for lower states, in our DFT code, 2 runs (48 atoms): 452 to 475 s each on 8 vCPUs (AMD EPYC, Intel Xeon).", "HSE06 relaxation, with a search for lower states, in our DFT code, 10 runs (48 atoms): 89 to 1,021 s each on 8 vCPUs (AMD EPYC, Intel Xeon).", "HSE06 band edges of the host in our DFT code, 2 runs (8 atoms): 18 to 49 s each on 16 vCPUs (Intel Xeon).", "HSE06 relaxation of the host's own cell in our DFT code (8 atoms): 14 s on 8 vCPUs (AMD EPYC).", "DD-RSH-CAM single point, with a search for lower states, in our DFT code, 2 runs (48 atoms): 459 to 638 s each on 8 vCPUs (AMD EPYC, Intel Xeon).", "DD-RSH-CAM relaxation, with a search for lower states, in our DFT code, 10 runs (48 atoms): 579 to 1,638 s each on 8 vCPUs (AMD EPYC, Intel Xeon).", "DD-RSH-CAM band edges of the host in our DFT code, 2 runs (8 atoms): 22 to 24 s each on 16 vCPUs (Intel Xeon).", "DD-RSH-CAM relaxation of the host's own cell in our DFT code (8 atoms): 32 s on 8 vCPUs (Intel Xeon).", "HSE06 single point of a reference in our DFT code, 2 runs (1 to 2 atoms): 12 to 20 s each on 8 vCPUs (AMD EPYC).", "r²SCAN single point, with a search for lower states, in our DFT code, 4 runs (48 atoms): 40 to 286 s each on 8 vCPUs (AMD EPYC, Intel Xeon).", "r²SCAN single point of a reference in our DFT code, 2 runs (1 to 2 atoms): 4 to 8 s each on 8 vCPUs (AMD EPYC, Intel Xeon)."]}